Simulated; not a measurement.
{"formula": "RbKTcCl6", "space_group": "P-31c", "property": "refractive index and optical absorption", "method": {"name": "r²SCAN+rVV10 by independent particles, moved to HSE06's gap, without excitons, local fields, phonons or spin–orbit coupling", "program": "dft", "known_error": "We have no test on magnets, and in our tests on 54 other crystals with direct gaps over 1.2 eV, it missed the refractive index measured below the gap by 3% on average."}, "notes": ["In a magnet one shift for all transitions is crude, and those within an ion's own shell, which colour many such crystals, are missing.", "The onsets share the error of HSE06's gap. In our one test on a magnet of a 4d or 5d metal HSE06's gap was about 2 eV wider than the measured one, and in 44 magnetic insulators of 3d metals it missed by 0.7 eV on average.", "The remaining notes are on the crystal's structure and ground state.", "Without a U, the gap in r²SCAN+rVV10 of a compound with moments on an open d shell can be several times too narrow.", "r²SCAN+rVV10 can choose the wrong magnetic order, or give one to a crystal that really has none."], "caution": "Some of these results are doubtful; see the notes after them.", "values": {"refractive_index_at_long_wavelengths": 1.76, "electronic_permittivity": 3.09, "refractive_index_at_589_nm": 1.81, "refractive_index_at_589_nm_by_polarisation": {"across c": 1.81, "along c": 1.82}, "birefringence_at_long_wavelengths": 0.001, "birefringence_at_589_nm": 0.006, "abbe_number": 18, "onset_of_direct_absorption_at_1_per_μm_eV": 3.46, "onset_above_band_gap_eV": 0.07, "onset_of_direct_absorption_at_10_per_μm_eV": 4.01, "direct_absorption_at_589_nm_per_μm": 0, "efficiency_of_an_ideal_solar_cell_0.5_μm_thick_by_direct_absorption_percent": 1.0}, "structure": {"cell": {"a": 7.498, "c": 11.516}, "sites": [["Rb", "2b", 0, 0, 0], ["K", "2c", "1/3", "2/3", 0.25], ["Tc", "2d", "2/3", "1/3", 0.25], ["Cl", "12i", 0.0741, 0.4116, 0.6312]], "relaxed_in": "r²SCAN+rVV10", "starting_structure": "a calculated one from the Alexandria database"}, "ground_state": {"method": "r²SCAN+rVV10", "program": "dft", "energy_above_hull_meV_per_atom": 93, "magnetic_order": "antiferromagnetic"}, "notes_on_the_results": {"notes": ["Every transition is moved up by 1.20 eV, which makes the least direct gap 3.42 eV, as in HSE06. The band gap in HSE06 is 3.40 eV, and without phonons nothing is absorbed between the two.", "The transition across r²SCAN+rVV10's least direct gap is weak: its Kane energy 2|p|²/m is 0.01 eV, as a mean over polarisations (0.00 across c and 0.02 along c). The first transition at that point whose mean Kane energy is 1 eV or more lies 1.14 eV higher.", "The polarisations' onsets lie close together: their spread, from where one reaches 1 per μm to where all do, is 0.04 eV.", "Up to 10 eV, the mean ε₂, smoothed by 0.1 eV, has 6 peaks, of which the lowest in energy and the most prominent are 0.37 at 3.6 eV, 4.5 at 4.7 eV, 5.1 at 7.1 eV and 4.8 at 7.7 eV.", "The order of its spins splits polarisations that the given structure makes alike, so the spread of the onsets is unsure, and the birefringence may owe something to that order.", "The remaining notes are on the crystal's structure and ground state.", "The spins lie 7.2 Å or more apart and hardly couple, so they would be paramagnetic at all but the lowest temperatures."]}, "run_times": {"this_property": ["HSE06 single point with band energies (36 atoms, 4 k-points, bands at 7 k-points, spin-polarised): 3.6 min on 32 vCPUs (Intel Xeon).", "r²SCAN+rVV10 single point with independent-particle optics (36 atoms, 48 k-points, 364 bands, k·p interpolation between the k-points, spin-polarised): 6.3 min on 16 vCPUs (Intel Xeon).", "r²SCAN+rVV10 single point with independent-particle optics (36 atoms, 48 k-points, 1 k-point for the optics, 88 empty bands, spin-polarised): 2.5 min on 16 vCPUs (Intel Xeon).", "Together these used 4.3 vCPU-hours."]}}